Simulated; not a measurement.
{"material": "amorphous Zn₀.₉Hf₀.₁O₀.₆₇N₀.₂₉ on GaN", "family": "amorphous insulators on GaN and silicon carbide", "design": {"channel": "GaN", "host": "Zn", "guest": "Hf", "share": 0.1, "nitrogen": 0.3}, "what": "one cell of amorphous Zn₀.₉Hf₀.₁O₀.₆₇N₀.₂₉", "formula": "Hf7Zn63N20O47", "method": "Quenched from the melt with the learned potential PET-MAD, which also gave the vibrations, and relaxed with its cell in r²SCAN (our DFT code). The gap with vibrations is from one snapshot, so its difference from the gap at rest is noisy. A gap is at Γ. It passes over one filled level for every 20 anions, and up to as many empty ones that are spread over fewer than ten atoms. The optical permittivity is from r²SCAN in VASP.", "check_against_measurements": {"summary": "Barriers for holes were compared with 18 photoemission values from three groups, mostly of simple oxides on GaN. A change of insulator within one group's values was 0.63 eV off, against 1.03 eV for predicting no change, but among the metal oxides alone it was hardly better than predicting no change. Barriers for electrons failed the same check (1.6 eV off, no better than no change), and oxynitrides, the interface's own dipole and the other properties are unchecked.", "properties": {"barrier for holes": {"bar": "missed, with an error in a change of 0.63 eV, where 0.5 was allowed and predicting no change gives 1.03", "least_change_taken_as_resolved": "0.65 eV"}}, "failed": {"barrier for electrons": "an error in a change of 1.63 eV, against a bar of 0.50 and 1.60 for predicting no change"}}, "known_limit": "Against 12 measured cases on GaN and SiC, ten of this method's conduction edges were within about 0.8 eV, as often high as low. MgO's was about 3 eV too low, and that of an oxide of Al and Ti 1.5 eV too high. So a change in the barrier for electrons between insulators was no better than predicting none.", "caveats": ["By our own rule, a cell is partly crystallised if its cations' strongest Bragg peak is over half a perfect crystal's. Glassy ones have 0.15 to 0.4 of it, and some lie between.", "The hybrid's gaps of these glasses can miss those of real films by about 2 eV either way. Silica's is 9.9 eV against a measured 8.9 (Afanas'ev and Stesmans, 2000), and MgO's barriers on GaN are 2.3 eV for holes and 0.1 for electrons, against a measured 1.2 and 2.8 (Supardan and colleagues, 2019)."], "quench_ps": 15.3, "partly_crystallised": false, "density_g_cm3": 5.627, "optical_permittivity_zz": 4.676, "gap_ev": {"r2scan": 1.11, "hse06": 2.077, "dielectric_dependent_pbe0": 2.502, "dielectric_dependent_pbe0_with_vibrations": 2.495}, "cations": {"Hf": {"anions_around": 5.429, "median_bond_angstrom": 2.084}, "Zn": {"anions_around": 3.476, "median_bond_angstrom": 1.965}}, "largest_force_left_ev_angstrom": 0.039, "structure_from_learned_potential": {"lattice_angstrom": [[12.379, 0.0, 0.0], [0.0, 12.379, 0.0], [0.0, 0.0, 12.379]], "sites_fractional": [["Zn", 0.4292, 0.7292, 0.6452], ["O", 0.3638, 0.4426, 0.0875], ["Zn", 0.7719, 0.1295, 0.1192], ["O", 0.25, 0.7775, 0.1526], ["N", 0.1617, 0.8433, 0.3751], ["Zn", 0.8196, 0.0726, 0.8739], ["O", 0.8371, 0.9177, 0.9112], ["Zn", 0.2185, 0.5848, 0.6358], ["Zn", 0.4502, 0.972, 0.596], ["O", 0.1283, 0.3291, 0.3812], ["N", 0.2583, 0.3164, 0.8897], ["Zn", 0.2946, 0.8483, 0.4603], ["Zn", 0.1747, 0.1854, 0.8799], ["Zn", 0.7346, 0.7159, 0.2901], ["N", 0.8241, 0.1929, 0.9795], ["O", 0.225, 0.5677, 0.3423], ["Zn", 0.3662, 0.5688, 0.4232], ["Zn", 0.2994, 0.4977, 0.221], ["N", 0.7813, 0.1721, 0.2693], ["Zn", 0.4398, 0.4527, 0.5945], ["N", 0.4312, 0.8335, 0.5318], ["O", 0.0117, 0.8877, 0.79], ["Zn", 0.6927, 0.8852, 0.8246], ["O", 0.2678, 0.8804, 0.8735], ["Zn", 0.3813, 0.1342, 0.4248], ["N", 0.1102, 0.0769, 0.9714], ["O", 0.899, 0.6464, 0.8285], ["N", 0.5709, 0.3688, 0.2323], ["O", 0.3684, 0.5953, 0.5781], ["Zn", 0.8198, 0.7994, 0.6164], ["Zn", 0.2834, 0.6839, 0.8372], ["Zn", 0.4843, 0.7987, 0.925], ["O", 0.1691, 0.4078, 0.159], ["Hf", 0.2112, 0.0775, 0.5994], ["O", 0.1429, 0.9228, 0.6046], ["O", 0.7176, 0.5048, 0.4036], ["Zn", 0.6136, 0.6781, 0.0556], ["Zn", 0.5815, 0.1166, 0.7474], ["Zn", 0.2142, 0.9853, 0.3059], ["Zn", 0.5432, 0.6019, 0.8178], ["O", 0.443, 0.9409, 0.9887], ["Zn", 0.2537, 0.8584, 0.7137], ["Zn", 0.5521, 0.0512, 0.9785], ["Zn", 0.6865, 0.6221, 0.4978], ["Zn", 0.9363, 0.5065, 0.8866], ["O", 0.0753, 0.6384, 0.1709], ["Zn", 0.1162, 0.2706, 0.2143], ["Zn", 0.871, 0.4997, 0.3689], ["Zn", 0.6504, 0.2454, 0.2669], ["O", 0.4568, 0.1292, 0.8696], ["Zn", 0.6861, 0.2362, 0.9235], ["N", 0.9782, 0.5218, 0.4814], ["Zn", 0.1316, 0.9286, 0.9234], ["Zn", 0.7961, 0.0546, 0.3794], ["Hf", 0.3732, 0.8739, 0.1256], ["Zn", 0.9393, 0.7079, 0.1819], ["Hf", 0.9378, 0.7866, 0.9027], ["O", 0.8666, 0.7598, 0.0572], ["O", 0.649, 0.0233, 0.1002], ["O", 0.9856, 0.2474, 0.1266], ["Zn", 0.7844, 0.0453, 0.6347], ["Zn", 0.2546, 0.3781, 0.7463], ["O", 0.7459, 0.6636, 0.6255], ["O", 0.5171, 0.1728, 0.3641], ["O", 0.6934, 0.828, 0.1938], ["N", 0.1948, 0.7138, 0.7093], ["Zn", 0.1785, 0.0756, 0.1088], ["Zn", 0.4861, 0.3191, 0.3823], ["Zn", 0.3612, 0.0047, 0.8565], ["Hf", 0.5816, 0.5097, 0.3148], ["O", 0.6428, 0.9677, 0.3905], ["O", 0.5551, 0.5518, 0.9734], ["Zn", 0.5071, 0.3818, 0.0928], ["Zn", 0.0105, 0.4589, 0.6214], ["O", 0.4347, 0.5855, 0.274], ["Zn", 0.0932, 0.1793, 0.3984], ["O", 0.0675, 0.0815, 0.5083], ["Zn", 0.9756, 0.0359, 0.2374], ["Zn", 0.421, 0.2259, 0.6274], ["Zn", 0.1728, 0.7179, 0.2806], ["Zn", 0.7966, 0.5592, 0.7264], ["O", 0.8834, 0.0002, 0.1167], ["N", 0.1131, 0.1098, 0.2561], ["O", 0.5601, 0.321, 0.9566], ["O", 0.8805, 0.6831, 0.3218], ["Zn", 0.4955, 0.7204, 0.2323], ["Zn", 0.17, 0.6915, 0.0466], ["Hf", 0.21, 0.4354, 0.9971], ["Zn", 0.6661, 0.4529, 0.9347], ["O", 0.9242, 0.9645, 0.3649], ["O", 0.1363, 0.1348, 0.733], ["O", 0.2929, 0.0129, 0.4482], ["Zn", 0.0172, 0.0362, 0.7448], ["Zn", 0.8748, 0.2899, 0.2411], ["Zn", 0.1038, 0.4863, 0.4], ["O", 0.6869, 0.2573, 0.763], ["Hf", 0.764, 0.89, 0.0654], ["O", 0.8107, 0.455, 0.9879], ["Zn", 0.5833, 0.3687, 0.7394], ["N", 0.4818, 0.4531, 0.4467], ["O", 0.0727, 0.7929, 0.9802], ["Zn", 0.0611, 0.7804, 0.6709], ["Zn", 0.6043, 0.9576, 0.2405], ["O", 0.7379, 0.9078, 0.6818], ["O", 0.3259, 0.0, 0.6957], ["N", 0.4628, 0.7302, 0.0746], ["N", 0.4302, 0.3565, 0.7165], ["O", 0.7632, 0.1263, 0.5136], ["Zn", 0.6108, 0.1004, 0.4827], ["N", 0.1677, 0.4383, 0.6335], ["Zn", 0.8413, 0.2782, 0.7347], ["O", 0.3, 0.0114, 0.1734], ["O", 0.8832, 0.1221, 0.7365], ["Zn", 0.4158, 0.2811, 0.8743], ["Zn", 0.9552, 0.6727, 0.4699], ["N", 0.2504, 0.5887, 0.9574], ["N", 0.2936, 0.2125, 0.5342], ["N", 0.8965, 0.4409, 0.2266], ["Zn", 0.5472, 0.8456, 0.4287], ["Zn", 0.2091, 0.3374, 0.524], ["Zn", 0.0287, 0.4872, 0.1596], ["N", 0.4443, 0.7135, 0.7982], ["O", 0.6551, 0.8107, 0.9555], ["O", 0.8987, 0.426, 0.7341], ["O", 0.6603, 0.0433, 0.8592], ["O", 0.4662, 0.8737, 0.2609], ["O", 0.6567, 0.5023, 0.779], ["O", 0.6055, 0.6996, 0.383], ["N", 0.9579, 0.7999, 0.553], ["Zn", 0.3973, 0.5968, 0.0255], ["O", 0.0407, 0.441, 0.9804], ["Zn", 0.9703, 0.1184, 0.0261], ["Zn", 0.9093, 0.3298, 0.0158], ["Hf", 0.0419, 0.9162, 0.4672], ["N", 0.5203, 0.107, 0.6086], ["Zn", 0.7839, 0.5006, 0.1409], ["O", 0.6705, 0.5954, 0.1838]]}, "structure_after_r2scan": {"lattice_angstrom": [[12.335, -0.307, -0.158], [-0.307, 12.257, -0.034], [-0.158, -0.034, 12.503]], "sites_fractional": [["Zn", 0.4246, 0.7361, 0.6458], ["O", 0.3623, 0.4423, 0.0868], ["Zn", 0.7737, 0.1312, 0.1208], ["O", 0.2514, 0.7788, 0.1537], ["N", 0.1548, 0.8427, 0.372], ["Zn", 0.8131, 0.0723, 0.8755], ["O", 0.8375, 0.9168, 0.9106], ["Zn", 0.2091, 0.583, 0.6347], ["Zn", 0.4508, 0.9735, 0.5894], ["O", 0.1314, 0.3306, 0.3781], ["N", 0.2626, 0.3177, 0.8903], ["Zn", 0.2894, 0.8479, 0.4592], ["Zn", 0.1762, 0.1836, 0.8814], ["Zn", 0.7461, 0.7344, 0.309], ["N", 0.8227, 0.1918, 0.981], ["O", 0.2301, 0.5701, 0.3423], ["Zn", 0.3793, 0.578, 0.4255], ["Zn", 0.3006, 0.4986, 0.2213], ["N", 0.7731, 0.1719, 0.2706], ["Zn", 0.4365, 0.464, 0.6072], ["N", 0.4302, 0.831, 0.5257], ["O", 0.0088, 0.8872, 0.7899], ["Zn", 0.6909, 0.876, 0.8213], ["O", 0.2624, 0.8842, 0.8671], ["Zn", 0.3857, 0.1419, 0.4302], ["N", 0.1082, 0.0772, 0.9733], ["O", 0.896, 0.6421, 0.8267], ["N", 0.5641, 0.37, 0.2401], ["O", 0.3587, 0.5957, 0.5772], ["Zn", 0.8039, 0.7824, 0.604], ["Zn", 0.275, 0.6836, 0.8349], ["Zn", 0.4802, 0.7986, 0.9286], ["O", 0.1686, 0.4102, 0.1562], ["Hf", 0.2123, 0.0766, 0.6001], ["O", 0.1446, 0.9178, 0.598], ["O", 0.7218, 0.505, 0.3933], ["Zn", 0.6114, 0.6806, 0.0568], ["Zn", 0.5817, 0.1167, 0.7496], ["Zn", 0.2175, 0.9856, 0.305], ["Zn", 0.5374, 0.6063, 0.8138], ["O", 0.4395, 0.9416, 0.9885], ["Zn", 0.2512, 0.8581, 0.7103], ["Zn", 0.5574, 0.0489, 0.9738], ["Zn", 0.6451, 0.5547, 0.52], ["Zn", 0.9363, 0.5009, 0.8794], ["O", 0.0726, 0.64, 0.1673], ["Zn", 0.1186, 0.2704, 0.2167], ["Zn", 0.8731, 0.5028, 0.3654], ["Zn", 0.6438, 0.2456, 0.2683], ["O", 0.4631, 0.1329, 0.8694], ["Zn", 0.6895, 0.2496, 0.9322], ["N", 0.9833, 0.5194, 0.4801], ["Zn", 0.1311, 0.9299, 0.9213], ["Zn", 0.798, 0.0596, 0.3831], ["Hf", 0.3766, 0.878, 0.1278], ["Zn", 0.9375, 0.708, 0.1796], ["Hf", 0.9342, 0.7849, 0.9028], ["O", 0.8642, 0.7581, 0.0545], ["O", 0.6513, 0.0186, 0.0963], ["O", 0.9832, 0.2463, 0.1332], ["Zn", 0.7792, 0.0307, 0.6339], ["Zn", 0.253, 0.3748, 0.7472], ["O", 0.7417, 0.6371, 0.6058], ["O", 0.5241, 0.1897, 0.38], ["O", 0.7073, 0.8333, 0.1987], ["N", 0.1843, 0.7119, 0.7077], ["Zn", 0.1823, 0.0767, 0.1095], ["Zn", 0.5131, 0.3403, 0.4011], ["Zn", 0.3626, 0.0072, 0.854], ["Hf", 0.596, 0.526, 0.2968], ["O", 0.6448, 0.9722, 0.3928], ["O", 0.5474, 0.5586, 0.9653], ["Zn", 0.5011, 0.3781, 0.0996], ["Zn", 0.006, 0.4531, 0.6192], ["O", 0.4358, 0.5777, 0.2784], ["Zn", 0.1053, 0.1757, 0.3982], ["O", 0.0695, 0.0791, 0.507], ["Zn", 0.9781, 0.0352, 0.24], ["Zn", 0.4252, 0.227, 0.6299], ["Zn", 0.1723, 0.7175, 0.2794], ["Zn", 0.7941, 0.5558, 0.7236], ["O", 0.8861, 0.0035, 0.1163], ["N", 0.1203, 0.1092, 0.2553], ["O", 0.5623, 0.3257, 0.966], ["O", 0.8873, 0.6879, 0.3211], ["Zn", 0.4965, 0.7237, 0.2341], ["Zn", 0.169, 0.6907, 0.0455], ["Hf", 0.2085, 0.4334, 0.9949], ["Zn", 0.6613, 0.4659, 0.9375], ["O", 0.9199, 0.9666, 0.3642], ["O", 0.1404, 0.1303, 0.733], ["O", 0.2962, 0.0143, 0.4491], ["Zn", 0.0122, 0.038, 0.7491], ["Zn", 0.8713, 0.2916, 0.2419], ["Zn", 0.1091, 0.4895, 0.4026], ["O", 0.686, 0.2598, 0.7716], ["Hf", 0.7656, 0.8894, 0.0642], ["O", 0.8095, 0.4516, 0.9824], ["Zn", 0.5844, 0.3679, 0.7416], ["N", 0.5113, 0.477, 0.4703], ["O", 0.0719, 0.7901, 0.978], ["Zn", 0.052, 0.7822, 0.6716], ["Zn", 0.6155, 0.9585, 0.2407], ["O", 0.7306, 0.8904, 0.6772], ["O", 0.3306, 0.001, 0.6915], ["N", 0.4629, 0.7318, 0.08], ["N", 0.4292, 0.3582, 0.7211], ["O", 0.7726, 0.1264, 0.5217], ["Zn", 0.6174, 0.1071, 0.4858], ["N", 0.1629, 0.4309, 0.6361], ["Zn", 0.8382, 0.2711, 0.7308], ["O", 0.3034, 0.0137, 0.1741], ["O", 0.8793, 0.118, 0.7394], ["Zn", 0.4192, 0.2849, 0.8769], ["Zn", 0.9562, 0.6692, 0.475], ["N", 0.2462, 0.5895, 0.956], ["N", 0.2947, 0.2166, 0.5344], ["N", 0.8977, 0.4432, 0.2244], ["Zn", 0.545, 0.8448, 0.4234], ["Zn", 0.2084, 0.3382, 0.525], ["Zn", 0.0343, 0.4857, 0.1686], ["N", 0.4382, 0.7166, 0.7971], ["O", 0.6526, 0.8069, 0.9553], ["O", 0.8944, 0.4225, 0.7291], ["O", 0.6561, 0.0299, 0.8521], ["O", 0.4699, 0.8809, 0.2621], ["O", 0.6521, 0.5089, 0.7812], ["O", 0.6026, 0.7039, 0.3606], ["N", 0.9471, 0.8006, 0.5523], ["Zn", 0.3961, 0.5955, 0.0243], ["O", 0.0392, 0.4284, 0.9677], ["Zn", 0.9717, 0.1183, 0.0294], ["Zn", 0.9158, 0.3278, 0.0145], ["Hf", 0.0378, 0.913, 0.4644], ["N", 0.5251, 0.112, 0.608], ["Zn", 0.7928, 0.5018, 0.1311], ["O", 0.6784, 0.591, 0.1694]]}, "run_times": ["r²SCAN and HSE06 on the channel's crystal in our DFT code (4 atoms): 11 s on 16 vCPUs (Intel Xeon).", "melt, quench and vibrations of the glass with PET-MAD, 6 runs (137 atoms): 4,224 to 4,928 s each on 4 vCPUs (AMD EPYC).", "r²SCAN relaxation of the glass in our DFT code, 6 runs (137 atoms): 368 to 1,154 s each on 16 vCPUs (AMD EPYC, Intel Xeon).", "levels of the glass in our DFT code, once with HSE06 and twice with dielectric-dependent PBE0, 6 runs (137 atoms): 830 to 1,463 s each on 16 vCPUs (AMD EPYC, Intel Xeon).", "melt and quench of the insulator on the channel with PET-MAD, 10 runs (325 atoms): 1,208 to 3,700 s each on 16 vCPUs (AMD EPYC).", "r²SCAN relaxation of the stack in our DFT code, 10 runs (415 atoms): 531 to 834 s each on 16 vCPUs (AMD EPYC)."]}